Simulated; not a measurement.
{"material": "amorphous Al₀.₈Ti₀.₂O₁.₆ on GaN", "family": "amorphous insulators on GaN and silicon carbide", "design": {"channel": "GaN", "host": "Al", "guest": "Ti", "share": 0.2, "nitrogen": 0}, "what": "one cell of amorphous Al₀.₈Ti₀.₂O₁.₆", "formula": "Al36Ti9O72", "method": "Quenched from the melt with the learned potential PET-MAD, which also gave the vibrations, and relaxed with its cell in r²SCAN (our DFT code). The gap with vibrations is from one snapshot, so its difference from the gap at rest is noisy. A gap is at Γ. It passes over one filled level for every 20 anions, and up to as many empty ones that are spread over fewer than ten atoms. Our DFT code is version 0.2.0, and VASP is version 6.6.1, in our patched build r10. PET-MAD gives forces in two ways, as the gradient of its energy and by a quicker direct prediction, which needn't agree with it. This cell was quenched with the gradient, and the glasses in the method's own check against measurements with the direct forces. The optical permittivity is from r²SCAN in VASP.", "check_against_measurements": {"summary": "Barriers for holes were compared with 18 photoemission values from three groups, mostly of simple oxides on GaN. A change of insulator within one group's values was 0.63 eV off, against 1.03 eV for predicting no change, but among the metal oxides alone it was hardly better than predicting no change. Barriers for electrons failed the same check (1.6 eV off, no better than no change), and oxynitrides, the interface's own dipole and the other properties are unchecked.", "properties": {"barrier for holes": {"bar": "missed, with an error in a change of 0.63 eV, where 0.5 was allowed and predicting no change gives 1.03", "least_change_taken_as_resolved": "0.65 eV"}}, "failed": {"barrier for electrons": "an error in a change of 1.63 eV, against a bar of 0.50 and 1.60 for predicting no change"}}, "known_limit": "Against 12 measured cases on GaN and SiC, ten of this method's conduction edges were within about 0.8 eV, as often high as low. MgO's was about 3 eV too low, and that of an oxide of Al and Ti 1.5 eV too high. So a change in the barrier for electrons between insulators was no better than predicting none.", "caveats": ["By our own rule, a cell is partly crystallised if its cations' strongest Bragg peak is over half a perfect crystal's. Glassy ones have 0.15 to 0.4 of it, and some lie between.", "The hybrid's gaps of these glasses can miss those of real films by about 2 eV either way. Silica's is 9.9 eV against a measured 8.9 (Afanas'ev and Stesmans, 2000), and MgO's barriers on GaN are 2.3 eV for holes and 0.1 for electrons, against a measured 1.2 and 2.8 (Supardan and colleagues, 2019)."], "quench_ps": 14.4, "partly_crystallised": false, "density_g_cm3": 3.213, "optical_permittivity_zz": 3.188, "gap_ev": {"r2scan": 3.736, "hse06": 5.031, "dielectric_dependent_pbe0": 6.479, "dielectric_dependent_pbe0_with_vibrations": 6.565}, "cations": {"Al": {"anions_around": 4.583, "median_bond_angstrom": 1.809}, "Ti": {"anions_around": 5.333, "median_bond_angstrom": 1.937}}, "largest_force_left_ev_angstrom": 0.042, "structure_from_learned_potential": {"lattice_angstrom": [[10.959, 0.0, 0.0], [0.0, 10.959, 0.0], [0.0, 0.0, 10.959]], "sites_fractional": [["O", 0.4067, 0.4579, 0.8768], ["O", 0.524, 0.9194, 0.0136], ["O", 0.6772, 0.8039, 0.393], ["O", 0.1782, 0.0319, 0.3892], ["O", 0.6876, 0.5664, 0.2722], ["O", 0.031, 0.4239, 0.471], ["O", 0.1685, 0.9916, 0.9474], ["Al", 0.1566, 0.4345, 0.5675], ["O", 0.544, 0.3209, 0.5143], ["O", 0.1054, 0.3725, 0.7124], ["O", 0.9463, 0.4253, 0.8909], ["O", 0.5599, 0.4707, 0.7151], ["O", 0.9638, 0.6481, 0.8091], ["O", 0.0366, 0.8006, 0.5293], ["Al", 0.3971, 0.2601, 0.5368], ["O", 0.2715, 0.2799, 0.163], ["Al", 0.3248, 0.6148, 0.9249], ["Al", 0.8782, 0.4659, 0.4529], ["O", 0.9049, 0.4633, 0.2892], ["Ti", 0.6686, 0.3053, 0.068], ["O", 0.8149, 0.1981, 0.2953], ["Al", 0.4361, 0.294, 0.2126], ["Ti", 0.2103, 0.1958, 0.3687], ["Al", 0.4964, 0.871, 0.1968], ["Al", 0.8227, 0.367, 0.8038], ["O", 0.6573, 0.126, 0.0177], ["Al", 0.3136, 0.9127, 0.9823], ["O", 0.8251, 0.3335, 0.0869], ["O", 0.6254, 0.5768, 0.5123], ["Al", 0.2139, 0.1679, 0.044], ["Al", 0.8143, 0.6273, 0.7609], ["Al", 0.4981, 0.0971, 0.991], ["O", 0.8512, 0.7781, 0.2284], ["O", 0.9947, 0.8161, 0.9879], ["Ti", 0.2206, 0.9059, 0.259], ["Ti", 0.5885, 0.5068, 0.8915], ["Al", 0.0528, 0.4071, 0.3032], ["O", 0.8026, 0.4813, 0.6879], ["O", 0.6378, 0.08, 0.4309], ["O", 0.5208, 0.7131, 0.2061], ["Al", 0.116, 0.987, 0.7939], ["O", 0.7842, 0.7445, 0.6549], ["Al", 0.9476, 0.1374, 0.2173], ["O", 0.8392, 0.2291, 0.7333], ["O", 0.06, 0.2427, 0.3063], ["Al", 0.3999, 0.2958, 0.8913], ["O", 0.2185, 0.2662, 0.5185], ["O", 0.5907, 0.4673, 0.0633], ["O", 0.7396, 0.8331, 0.0018], ["Al", 0.1516, 0.7407, 0.6275], ["Al", 0.2317, 0.442, 0.1523], ["Al", 0.8783, 0.7546, 0.525], ["Al", 0.0999, 0.7326, 0.8944], ["O", 0.3691, 0.6428, 0.7529], ["O", 0.7625, 0.3616, 0.4834], ["O", 0.4738, 0.266, 0.0395], ["O", 0.5981, 0.2706, 0.2334], ["Al", 0.3507, 0.5089, 0.386], ["O", 0.2125, 0.776, 0.3546], ["O", 0.1242, 0.5831, 0.6395], ["Al", 0.6639, 0.8546, 0.6733], ["Al", 0.4184, 0.7965, 0.7112], ["O", 0.0611, 0.1385, 0.0928], ["O", 0.4195, 0.0979, 0.5779], ["O", 0.7338, 0.9896, 0.7146], ["O", 0.5692, 0.7958, 0.7868], ["Al", 0.717, 0.9847, 0.0669], ["Al", 0.8694, 0.7564, 0.0632], ["O", 0.3411, 0.873, 0.1466], ["O", 0.8697, 0.6272, 0.4343], ["O", 0.238, 0.2647, 0.9139], ["O", 0.0958, 0.916, 0.1683], ["O", 0.381, 0.2253, 0.3593], ["Ti", 0.6845, 0.2337, 0.3802], ["O", 0.7057, 0.6268, 0.879], ["Al", 0.4813, 0.573, 0.1318], ["O", 0.4373, 0.4555, 0.2584], ["Al", 0.0204, 0.9812, 0.0314], ["O", 0.4939, 0.6542, 0.9746], ["O", 0.9434, 0.0129, 0.3287], ["Ti", 0.0155, 0.9658, 0.471], ["O", 0.4615, 0.1494, 0.8399], ["O", 0.4207, 0.6496, 0.4101], ["O", 0.1182, 0.8297, 0.7584], ["Ti", 0.5999, 0.6564, 0.3733], ["O", 0.4305, 0.9123, 0.3627], ["Al", 0.3767, 0.0649, 0.7316], ["O", 0.8811, 0.5984, 0.0928], ["O", 0.6855, 0.362, 0.8919], ["Al", 0.51, 0.9984, 0.4814], ["O", 0.527, 0.8748, 0.5868], ["Al", 0.646, 0.4341, 0.5794], ["O", 0.9683, 0.0302, 0.8561], ["O", 0.8695, 0.0159, 0.1104], ["O", 0.3475, 0.0718, 0.046], ["O", 0.3543, 0.3128, 0.7081], ["O", 0.3233, 0.5488, 0.0816], ["O", 0.8475, 0.9052, 0.4818], ["Al", 0.5971, 0.7773, 0.9415], ["Al", 0.3491, 0.787, 0.4366], ["Al", 0.3992, 0.4868, 0.703], ["Al", 0.9349, 0.4489, 0.0526], ["O", 0.3656, 0.9229, 0.8039], ["Al", 0.0578, 0.5123, 0.791], ["O", 0.2083, 0.4678, 0.3162], ["O", 0.0007, 0.048, 0.6119], ["Ti", 0.7814, 0.9107, 0.3159], ["O", 0.0739, 0.4302, 0.1319], ["O", 0.2138, 0.1007, 0.728], ["O", 0.3239, 0.4687, 0.5438], ["Ti", 0.8712, 0.0736, 0.7261], ["Al", 0.8397, 0.6092, 0.2589], ["O", 0.2568, 0.7638, 0.9505], ["O", 0.2988, 0.7994, 0.5877], ["Al", 0.2041, 0.2585, 0.7547], ["O", 0.1636, 0.5744, 0.8926], ["O", 0.6458, 0.9498, 0.2112]]}, "structure_after_r2scan": {"lattice_angstrom": [[10.956, -0.195, 0.075], [-0.195, 10.867, -0.21], [0.075, -0.21, 11.096]], "sites_fractional": [["O", 0.4063, 0.4562, 0.8777], ["O", 0.514, 0.9236, 0.987], ["O", 0.6636, 0.8098, 0.391], ["O", 0.1775, 0.03, 0.3806], ["O", 0.6902, 0.565, 0.274], ["O", 0.0298, 0.4267, 0.469], ["O", 0.1685, 0.9914, 0.9584], ["Al", 0.153, 0.4301, 0.5682], ["O", 0.5416, 0.3224, 0.5137], ["O", 0.1079, 0.3684, 0.7128], ["O", 0.9443, 0.4232, 0.8889], ["O", 0.5588, 0.4756, 0.716], ["O", 0.9642, 0.6461, 0.8123], ["O", 0.0401, 0.8126, 0.5418], ["Al", 0.3934, 0.2582, 0.5351], ["O", 0.2723, 0.2771, 0.162], ["Al", 0.3227, 0.6142, 0.928], ["Al", 0.8804, 0.4709, 0.4473], ["O", 0.9085, 0.4668, 0.287], ["Ti", 0.6661, 0.3128, 0.0675], ["O", 0.8122, 0.2039, 0.2902], ["Al", 0.4363, 0.2936, 0.2106], ["Ti", 0.2086, 0.1971, 0.36], ["Al", 0.4981, 0.8673, 0.2244], ["Al", 0.8164, 0.3678, 0.8035], ["O", 0.6591, 0.1281, 0.0194], ["Al", 0.3314, 0.9126, 0.9868], ["O", 0.824, 0.3363, 0.0835], ["O", 0.6287, 0.5801, 0.5147], ["Al", 0.2161, 0.1587, 0.0418], ["Al", 0.8157, 0.6297, 0.7615], ["Al", 0.5028, 0.0974, 0.982], ["O", 0.8411, 0.78, 0.2246], ["O", 0.9892, 0.8158, 0.9893], ["Ti", 0.2241, 0.8955, 0.2635], ["Ti", 0.5881, 0.5101, 0.8919], ["Al", 0.0529, 0.409, 0.3016], ["O", 0.7982, 0.4802, 0.6902], ["O", 0.6427, 0.0801, 0.4296], ["O", 0.518, 0.7098, 0.2138], ["Al", 0.1255, 0.9826, 0.8061], ["O", 0.7886, 0.7437, 0.657], ["Al", 0.9461, 0.1399, 0.2205], ["O", 0.8333, 0.2311, 0.7284], ["O", 0.0578, 0.2452, 0.3073], ["Al", 0.4003, 0.2949, 0.8957], ["O", 0.2154, 0.2627, 0.5115], ["O", 0.5921, 0.4753, 0.0629], ["O", 0.733, 0.8365, 0.0038], ["Al", 0.1478, 0.7405, 0.6325], ["Al", 0.2328, 0.4378, 0.1518], ["Al", 0.8856, 0.7569, 0.5305], ["Al", 0.1009, 0.7309, 0.9003], ["O", 0.3642, 0.6389, 0.7579], ["O", 0.7605, 0.368, 0.4783], ["O", 0.4762, 0.2699, 0.0383], ["O", 0.5975, 0.2742, 0.2316], ["Al", 0.3504, 0.504, 0.3883], ["O", 0.2171, 0.7677, 0.3578], ["O", 0.1189, 0.5808, 0.6421], ["Al", 0.6644, 0.8489, 0.671], ["Al", 0.4163, 0.7924, 0.7125], ["O", 0.0698, 0.128, 0.108], ["O", 0.4199, 0.0979, 0.5769], ["O", 0.7386, 0.9867, 0.7066], ["O", 0.5684, 0.7861, 0.7808], ["Al", 0.7192, 0.991, 0.0695], ["Al", 0.8582, 0.7531, 0.0595], ["O", 0.3538, 0.8839, 0.156], ["O", 0.8728, 0.6329, 0.4316], ["O", 0.2378, 0.2591, 0.9151], ["O", 0.0951, 0.8936, 0.179], ["O", 0.3797, 0.2261, 0.355], ["Ti", 0.6823, 0.2377, 0.3762], ["O", 0.7089, 0.631, 0.8811], ["Al", 0.4786, 0.5738, 0.131], ["O", 0.4361, 0.4573, 0.2562], ["Al", 0.029, 0.969, 0.0547], ["O", 0.4935, 0.6563, 0.9755], ["O", 0.935, 0.0155, 0.325], ["Ti", 0.0142, 0.9722, 0.4614], ["O", 0.4637, 0.1535, 0.8361], ["O", 0.4222, 0.6464, 0.4175], ["O", 0.124, 0.8245, 0.7689], ["Ti", 0.5999, 0.6509, 0.3764], ["O", 0.4317, 0.9096, 0.3754], ["Al", 0.3778, 0.0637, 0.7284], ["O", 0.8842, 0.5978, 0.093], ["O", 0.6796, 0.3635, 0.8918], ["Al", 0.5175, 0.998, 0.4902], ["O", 0.5276, 0.8753, 0.591], ["Al", 0.6467, 0.438, 0.5812], ["O", 0.9781, 0.0377, 0.8249], ["O", 0.8729, 0.0176, 0.1091], ["O", 0.3532, 0.0744, 0.0425], ["O", 0.3505, 0.3113, 0.7037], ["O", 0.322, 0.5474, 0.081], ["O", 0.8494, 0.8975, 0.4747], ["Al", 0.5922, 0.7837, 0.9355], ["Al", 0.3495, 0.7821, 0.4442], ["Al", 0.3975, 0.4836, 0.7047], ["Al", 0.9395, 0.449, 0.0499], ["O", 0.3629, 0.923, 0.8], ["Al", 0.0559, 0.5103, 0.7904], ["O", 0.2094, 0.4667, 0.3144], ["O", 0.991, 0.0806, 0.5766], ["Ti", 0.7759, 0.9121, 0.3174], ["O", 0.0751, 0.4261, 0.1301], ["O", 0.2153, 0.0951, 0.7278], ["O", 0.3213, 0.4669, 0.5443], ["Ti", 0.8763, 0.0791, 0.7083], ["Al", 0.8431, 0.611, 0.2576], ["O", 0.2589, 0.7655, 0.9602], ["O", 0.2981, 0.7923, 0.5926], ["Al", 0.2024, 0.255, 0.7572], ["O", 0.1601, 0.5731, 0.8962], ["O", 0.6419, 0.9523, 0.208]]}, "run_times": ["r²SCAN and HSE06 on the channel's crystal in our DFT code (4 atoms): 11 s on 16 vCPUs (Intel Xeon).", "melt and quench of the insulator on the channel with PET-MAD, 10 runs (307 atoms): 902 to 2,682 s each on 16 vCPUs (AMD EPYC, Intel Xeon).", "r²SCAN relaxation of the stack in our DFT code, 10 runs (397 atoms): 417 to 800 s each on 16 vCPUs (AMD EPYC, Intel Xeon).", "melt, quench and vibrations of the glass with PET-MAD, on its energy's gradient, 6 runs (117 atoms): 2,584 to 2,956 s each on 4 vCPUs (Intel Xeon).", "r²SCAN relaxation of the glass in our DFT code, 6 runs (117 atoms): 108 to 408 s each on 16 vCPUs (AMD EPYC, Intel Xeon).", "levels of the glass in our DFT code, once with HSE06 and twice with dielectric-dependent PBE0, 6 runs (117 atoms): 160 to 321 s each on 16 vCPUs (AMD EPYC, Intel Xeon)."]}